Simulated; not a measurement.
{"formula": "YZr3Ru4", "space_group": "R-3m", "property": "relaxed structure and formation energy", "method": {"name": "r²SCAN", "program": "dft", "known_error": "On alloys and other crystals with few anions or none in our tests, it missed measured formation enthalpies by 0.05 eV per atom and volumes by 1.5% on average. Its competing phases and elements may have used any of our builds. Put on one zero, their energies agreed within 0.13 meV per atom in nine of ten, but about one magnetic run in fifty ended in another state."}, "notes": ["A learned potential took the relaxation's first steps, and DFT finished it. No distortion of lower symmetry was looked for, except any that an order of spins or orbitals brings, so the crystal may be unstable against one.", "The hull is built from a list of measured and predicted phases of these elements, in the same method. Most of those were relaxed by a learned potential and then loosely by DFT, which in a few left the potential's cell as it was.", "In our tests the cohesive energies of 22 transition metals missed by 0.4 eV per atom on average, and a compound carries its elements' errors in proportion.", "The states at the Fermi level are averaged over about 0.1 eV.", "A label such as Zr1 counts that element's sites, in the structure's order.", "The formation energy is relative to hcp Y (ferromagnetic in r²SCAN, unlike the real metal; the moments lower that metal by about 40 meV per Y atom), ω-Zr (lower in r²SCAN than its usual form) and hcp Ru.", "Our list of phases has no other structure of this formula, so none was compared."], "structure": {"cell": {"a": 4.653, "c": 22.867}, "sites": [["Y", "3a", 0, 0, 0], ["Zr", "3b", 0, 0, 0.5], ["Zr", "6c", 0, 0, 0.2491], ["Ru", "6c", 0, 0, 0.128], ["Ru", "6c", 0, 0, 0.3787]], "relaxed_in": "r²SCAN", "before_relaxation": {"source": "a calculated one from the Alexandria database", "space_group": "R-3m", "cell": {"a": 4.671, "c": 23.022}, "sites": [["Y", "3a", 0, 0, 0], ["Zr", "3b", 0, 0, 0.5], ["Zr", "6c", 0, 0, 0.249], ["Ru", "6c", 0, 0, 0.1278], ["Ru", "6c", 0, 0, 0.3786]]}}, "values": {"formation_energy_eV_per_atom": -0.631, "energy_above_hull_meV_per_atom": 15, "cohesive_energy_eV_per_atom": 6.43, "band_gap_eV": 0.0, "states_at_fermi_level_per_eV_per_atom": 0.26, "unenhanced_sommerfeld_coefficient_mJ_per_K2_per_mol_of_atoms": 0.62, "density_g_per_cm3": 8.91, "volume_Å3_per_atom": 17.86, "magnetic_order": "none", "dimensions_of_bonding": 3, "is_polar": false, "nearest_neighbours_Å": {"Zr–Ru": 2.77, "Y–Ru": 2.88}, "neighbours": {"Y": "8 Ru (6 at 2.88 and 2 at 2.93 Å) and 6 Zr at 3.31 Å", "Zr1": "8 Ru (2 at 2.77 and 6 at 2.83 Å) and 6 Zr at 3.28 Å", "Zr2": "8 Ru at 2.77 to 2.96 Å, 3 Zr at 3.28 Å and 3 Y at 3.31 Å", "Ru1": "7 Zr (1 at 2.77, 3 at 2.83 and 3 at 2.87 Å), 1 Y at 2.93 Å and 6 Ru (3 at 3.22 and 3 at 3.28 Å)", "Ru2": "5 Zr (1 at 2.77, 3 at 2.83 and 1 at 2.96 Å), 3 Y at 2.88 Å and 3 Ru at 3.28 Å"}, "lowest_mixture_of_other_formulas": [{"formula": "YZr4Ru5", "space_group": "P4/mmm", "share_of_atoms": 0.625, "formation_energy_eV_per_atom": -0.663, "structure_is_from": "OQMD"}, {"formula": "YZr2Ru3", "space_group": "P4/mmm", "share_of_atoms": 0.375, "formation_energy_eV_per_atom": -0.617, "structure_is_from": "OQMD"}], "energy_above_that_mixture_meV_per_atom": 15}, "notes_on_the_results": {"notes": ["No lower state came from starting with parallel spins."]}, "run_times": {"relaxation_and_ground_state": ["The learned potential PET-MAD, first guess at the structure, which DFT may not use (8 atoms): 12 s on 4 vCPUs (AMD EPYC).", "r²SCAN single point, 5 runs (8 atoms): from 7 s (64 k-points, spin-polarised) to 17 s (784 k-points) on 4 vCPUs (AMD EPYC), summing to 59 s.", "r²SCAN relaxation (8 atoms, 256 k-points, 6 steps): 16 s on 4 vCPUs (AMD EPYC).", "r²SCAN single point with band energies (8 atoms, 338 k-points, bands at 154 k-points): 21 s on 4 vCPUs (AMD EPYC).", "Together these used 7.2 vCPU-minutes."]}}